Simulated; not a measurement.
{"formula": "W2MoSe4S2", "space_group": "P3m1", "property": "dielectric response", "method": {"name": "r²SCAN perturbation theory for the field, and r²SCAN+rVV10 finite displacements for the vibrations, at 0 K", "program": "dft", "known_error": "In our tests against measurements, in r²SCAN, electronic permittivities over 5, in transition metals' compounds, were typically 16% too high (12 crystals), and static ones under 20 in those compounds were 13% off (10, mostly measured at room temperature)."}, "notes": ["In our tests on crystals that have gaps under 1.5 eV and no Pb or Bi, the electronic permittivity was up to 40% off.", "The indices and the reflectance, at normal incidence, hold well below the gap and above the vibrations, and the polarisability is by Clausius and Mossotti's relation. A single permittivity is a mean over directions, and the single index and the reflectance follow from the mean electronic permittivity. The principal indices are listed lowest first, and the birefringence is their spread.", "Tensors have x along a and y in the plane of a and b, and a Born tensor is that of the atom at its site's listed position, with a row for each direction of the field. An element's sites are numbered in the structure's order.", "The listed frequencies are harmonic, at Γ and transverse, with each degenerate set given once. Stability away from Γ wasn't calculated.", "The values leave out spin–orbit coupling.", "The remaining notes are on the crystal's structure and ground state.", "With spin–orbit coupling a gap in r²SCAN+rVV10 is usually too narrow, so it needn't be nearer the real one than the gap without."], "caution": "Some of these results are doubtful; see the notes after them.", "values": {"static_permittivity": 11.4, "electronic_permittivity": 11.2, "ionic_permittivity": 0.15, "refractive_index": 3.35, "principal_refractive_indices": [2.317, 3.767, 3.767], "birefringence": 1.45, "reflectance_below_the_gap": 0.292, "electronic_polarisability_Å3_per_formula_unit": 33.8, "static_permittivity_tensor": [[14.4, 0, 0], [0, 14.4, 0], [0, 0, 5.39]], "electronic_permittivity_tensor": [[14.2, 0, 0], [0, 14.2, 0], [0, 0, 5.37]], "born_charges_e": [{"site": "W1", "mean": -0.89, "tensor": [[-1.11, 0, 0], [0, -1.11, 0], [0, 0, -0.45]]}, {"site": "W2", "mean": -0.33, "tensor": [[-0.33, 0, 0], [0, -0.33, 0], [0, 0, -0.32]]}, {"site": "Mo", "mean": -1.3, "tensor": [[-1.68, 0, 0], [0, -1.68, 0], [0, 0, -0.55]]}, {"site": "Se1", "mean": 0.65, "tensor": [[0.84, 0, 0], [0, 0.84, 0], [0, 0, 0.26]]}, {"site": "Se2", "mean": 0.66, "tensor": [[0.84, 0, 0], [0, 0.84, 0], [0, 0, 0.3]]}, {"site": "Se3", "mean": 0.44, "tensor": [[0.55, 0, 0], [0, 0.55, 0], [0, 0, 0.22]]}, {"site": "Se4", "mean": 0.44, "tensor": [[0.56, 0, 0], [0, 0.56, 0], [0, 0, 0.22]]}, {"site": "S1", "mean": 0.16, "tensor": [[0.17, 0, 0], [0, 0.17, 0], [0, 0, 0.14]]}, {"site": "S2", "mean": 0.18, "tensor": [[0.17, 0, 0], [0, 0.17, 0], [0, 0, 0.19]]}], "infrared_active_frequencies_cm-1": [4, 21, 31, 37, 171, 176, 247, 251, 254, 287, 291, 313, 342, 359, 419, 425], "permittivity_that_each_adds": [0.0, 0.0, 0.0, 0.0, 0.0, 0.0, 0.0, 0.04, 0.0, 0.0, 0.1, 0.0, 0.0, 0.0, 0.0, 0.0], "other_optical_frequencies_cm-1": [], "highest_polar_longitudinal_frequency_cm-1": 425}, "structure": {"cell": {"a": 3.254, "c": 19.983}, "sites": [["W", "1a", 0, 0, 0], ["W", "1a", 0, 0, 0.3498], ["Mo", "1b", "1/3", "2/3", 0.6695], ["Se", "1a", 0, 0, 0.5856], ["Se", "1a", 0, 0, 0.7533], ["Se", "1b", "1/3", "2/3", 0.0842], ["Se", "1b", "1/3", "2/3", 0.9158], ["S", "1b", "1/3", "2/3", 0.273], ["S", "1b", "1/3", "2/3", 0.4266]], "relaxed_in": "r²SCAN+rVV10", "starting_structure": "a calculated one from the Alexandria database"}, "ground_state": {"method": "r²SCAN+rVV10", "program": "dft", "energy_above_hull_meV_per_atom": 21, "magnetic_order": "none"}, "notes_on_the_results": {"notes": ["The least direct gap is only 0.87 eV in r²SCAN+rVV10, whose gaps are usually too narrow, so the electronic permittivity and the figures that grow with it may be too large. In our tests r²SCAN's ε∞ was 7% above measurement in GaAs, but 29% in Cu₂O, whose band edge has d states.", "Of the 0.15 that the ions add to the mean permittivity, 0.10 comes from the vibration at 291 cm⁻¹ (kinetic energy 62% Mo and 38% Se) and 0.04 from that at 251 cm⁻¹ (54% Se and 46% W). The polar vibrations' mean frequency, weighted by what each adds and taken over inverse squares, is 281 cm⁻¹. That leaves out those under 251 cm⁻¹, which together add under 0.01.", "The lowest optical vibration's kinetic energy is 64% W, 21% Se and 14% S, and the highest one's 75% S and 25% W.", "The lowest frequency is too near zero to tell whether the crystal would distort, since for such a vibration a real one under 20 cm⁻¹ can't be told from an imaginary one.", "In this method a strain lowers the structure's energy, so it is mechanically unstable, and these values are for it undistorted.", "The remaining notes are on the crystal's structure and ground state.", "At its size, the gap in r²SCAN+rVV10 is typically 20 to 40% too narrow, by our tests, and can be under half the real one."]}, "run_times": {"this_property": ["r²SCAN+rVV10 finite-difference Γ-point phonons with their ground state (9 atoms, 144 k-points): 3.4 min on 16 vCPUs (Intel Xeon).", "r²SCAN DFPT permittivity and Born charges with their ground state (9 atoms, 144 k-points, further k-points of its own for the field's response): 29 s on 16 vCPUs (Intel Xeon).", "Together these used 62 vCPU-minutes."]}}